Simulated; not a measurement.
{"formula": "C14H26MgO20S2", "space_group": "P-1", "property": "electric field gradients and quadrupole couplings", "method": {"name": "r²SCAN+rVV10", "program": "dft", "known_error": "In our tests on 74 crystals, 83 quadrupole couplings of various elements lay typically 10% from the measured ones, and within 25% four times in five, though small ones can be far off."}, "notes": ["The gradients are for atoms at rest. Vzz is the tensor's principal value of largest size. A coupling is the size of eQVzz/h, for the isotope's tabulated quadrupole moment Q (Stone, IAEA, INDC(NDS)-0833, 2021). A site's number counts its element's sites in the structure's order.", "Our tests had no ²H. Where water or a CH₃, NH₃ or NH₄ group turns, a measured coupling is an average, and can be far smaller.", "The remaining notes are on the crystal's structure and ground state.", "In a crystal of molecules, the gap in r²SCAN+rVV10 was typically 35 to 45% narrower than by G₀W₀ in our tests."], "caution": "Some of these results are doubtful; see the notes after them.", "values": {"sites": {"Mg": {"Vzz_1e21_V_per_m2": 0.26, "asymmetry": 0.71, "Vzz_axis": "towards a neighbouring O", "isotope": "25Mg", "quadrupole_coupling_size_MHz": 1.23, "highest_NQR_line_MHz": 0.34}, "H1": {"Vzz_1e21_V_per_m2": 3.58, "asymmetry": 0.13, "isotope": "2H", "quadrupole_coupling_size_MHz": 0.247, "highest_NQR_line_MHz": 0.194}, "H2": {"Vzz_1e21_V_per_m2": 3.9, "asymmetry": 0.13, "isotope": "2H", "quadrupole_coupling_size_MHz": 0.269, "highest_NQR_line_MHz": 0.211}, "H3": {"Vzz_1e21_V_per_m2": 3.72, "asymmetry": 0.13, "isotope": "2H", "quadrupole_coupling_size_MHz": 0.257, "highest_NQR_line_MHz": 0.201}, "H4": {"Vzz_1e21_V_per_m2": 2.83, "asymmetry": 0.04, "isotope": "2H", "quadrupole_coupling_size_MHz": 0.196, "highest_NQR_line_MHz": 0.149}, "H5": {"Vzz_1e21_V_per_m2": 3.27, "asymmetry": 0.15, "isotope": "2H", "quadrupole_coupling_size_MHz": 0.226, "highest_NQR_line_MHz": 0.178}, "H6": {"Vzz_1e21_V_per_m2": 3.09, "asymmetry": 0.17, "isotope": "2H", "quadrupole_coupling_size_MHz": 0.213, "highest_NQR_line_MHz": 0.169}, "H7": {"Vzz_1e21_V_per_m2": 2.82, "asymmetry": 0.06, "isotope": "2H", "quadrupole_coupling_size_MHz": 0.195, "highest_NQR_line_MHz": 0.149}, "H8": {"Vzz_1e21_V_per_m2": 2.85, "asymmetry": 0.07, "isotope": "2H", "quadrupole_coupling_size_MHz": 0.197, "highest_NQR_line_MHz": 0.151}, "H9": {"Vzz_1e21_V_per_m2": 2.84, "asymmetry": 0.09, "isotope": "2H", "quadrupole_coupling_size_MHz": 0.196, "highest_NQR_line_MHz": 0.152}, "H10": {"Vzz_1e21_V_per_m2": 4.42, "asymmetry": 0.1, "isotope": "2H", "quadrupole_coupling_size_MHz": 0.306, "highest_NQR_line_MHz": 0.237}, "H11": {"Vzz_1e21_V_per_m2": 3.01, "asymmetry": 0.16, "isotope": "2H", "quadrupole_coupling_size_MHz": 0.208, "highest_NQR_line_MHz": 0.165}, "H12": {"Vzz_1e21_V_per_m2": 3.37, "asymmetry": 0.11, "isotope": "2H", "quadrupole_coupling_size_MHz": 0.233, "highest_NQR_line_MHz": 0.181}, "H13": {"Vzz_1e21_V_per_m2": 3.54, "asymmetry": 0.1, "isotope": "2H", "quadrupole_coupling_size_MHz": 0.244, "highest_NQR_line_MHz": 0.19}, "C1": {"Vzz_1e21_V_per_m2": -1.0, "asymmetry": 0.79}, "C2": {"Vzz_1e21_V_per_m2": 3.5, "asymmetry": 0.2}, "C3": {"Vzz_1e21_V_per_m2": 3.53, "asymmetry": 0.83}, "C4": {"Vzz_1e21_V_per_m2": -1.74, "asymmetry": 0.32}, "C5": {"Vzz_1e21_V_per_m2": -3.58, "asymmetry": 0.45}, "C6": {"Vzz_1e21_V_per_m2": 3.48, "asymmetry": 0.19}, "C7": {"Vzz_1e21_V_per_m2": 2.28, "asymmetry": 0.29}, "O1": {"Vzz_1e21_V_per_m2": -12.6, "asymmetry": 0.48, "isotope": "17O", "quadrupole_coupling_size_MHz": 7.83, "highest_NQR_line_MHz": 2.25}, "O2": {"Vzz_1e21_V_per_m2": -14.1, "asymmetry": 0.78, "isotope": "17O", "quadrupole_coupling_size_MHz": 8.72, "highest_NQR_line_MHz": 2.39}, "O3": {"Vzz_1e21_V_per_m2": -14.2, "asymmetry": 0.76, "isotope": "17O", "quadrupole_coupling_size_MHz": 8.77, "highest_NQR_line_MHz": 2.41}, "O4": {"Vzz_1e21_V_per_m2": 12.5, "asymmetry": 0.1, "isotope": "17O", "quadrupole_coupling_size_MHz": 7.71, "highest_NQR_line_MHz": 2.31}, "O5": {"Vzz_1e21_V_per_m2": 13.9, "asymmetry": 0.51, "isotope": "17O", "quadrupole_coupling_size_MHz": 8.6, "highest_NQR_line_MHz": 2.47}, "O6": {"Vzz_1e21_V_per_m2": -14.7, "asymmetry": 0.78, "isotope": "17O", "quadrupole_coupling_size_MHz": 9.11, "highest_NQR_line_MHz": 2.5}, "O7": {"Vzz_1e21_V_per_m2": 13.3, "asymmetry": 0.18, "isotope": "17O", "quadrupole_coupling_size_MHz": 8.22, "highest_NQR_line_MHz": 2.45}, "O8": {"Vzz_1e21_V_per_m2": 12.3, "asymmetry": 0.15, "isotope": "17O", "quadrupole_coupling_size_MHz": 7.59, "highest_NQR_line_MHz": 2.27}, "O9": {"Vzz_1e21_V_per_m2": 12.8, "asymmetry": 0.12, "isotope": "17O", "quadrupole_coupling_size_MHz": 7.94, "highest_NQR_line_MHz": 2.38}, "O10": {"Vzz_1e21_V_per_m2": -11.9, "asymmetry": 0.9, "isotope": "17O", "quadrupole_coupling_size_MHz": 7.37, "highest_NQR_line_MHz": 1.98}, "S": {"Vzz_1e21_V_per_m2": -2.15, "asymmetry": 0.68, "isotope": "33S", "quadrupole_coupling_size_MHz": 3.61, "highest_NQR_line_MHz": 1.94}}}, "structure": {"cell": {"a": 6.738, "b": 6.713, "c": 14.341, "alpha": 78.35, "beta": 77.04, "gamma": 70.46}, "sites": [["Mg", "1a", 0, 0, 0], ["H", "2i", 0.0101, 0.0145, 0.8083], ["H", "2i", 0.0547, 0.5937, 0.0971], ["H", "2i", 0.0762, 0.1747, 0.1366], ["H", "2i", 0.1362, 0.628, 0.7261], ["H", "2i", 0.1907, 0.2977, 0.9085], ["H", "2i", 0.2438, 0.7387, 0.3476], ["H", "2i", 0.3679, 0.1769, 0.442], ["H", "2i", 0.4014, 0.613, 0.5767], ["H", "2i", 0.378, 0.0659, 0.6748], ["H", "2i", 0.418, 0.8065, 0.9289], ["H", "2i", 0.4097, 0.8117, 0.0387], ["H", "2i", 0.493, 0.3946, 0.8248], ["H", "2i", 0.4985, 0.8433, 0.1709], ["C", "2i", 0.0512, 0.2277, 0.5224], ["C", "2i", 0.0835, 0.6683, 0.6567], ["C", "2i", 0.1212, 0.1694, 0.6164], ["C", "2i", 0.1338, 0.2742, 0.3485], ["C", "2i", 0.1684, 0.7125, 0.4827], ["C", "2i", 0.2002, 0.2226, 0.4373], ["C", "2i", 0.233, 0.6617, 0.573], ["O", "2i", -0.0063, 0.1768, 0.6939], ["O", "2i", -0.0038, 0.082, 0.1311], ["O", "2i", 0.0467, 0.2845, 0.9332], ["O", "2i", 0.2237, 0.3422, 0.1599], ["O", "2i", 0.3177, 0.7021, 0.4038], ["O", "2i", 0.3265, 0.8641, 0.9852], ["O", "2i", 0.329, 0.1087, 0.611], ["O", "2i", 0.4594, 0.3943, 0.2547], ["O", "2i", 0.4628, 0.0392, 0.243], ["O", "2i", 0.4585, 0.2729, 0.868], ["S", "2i", 0.3316, 0.2653, 0.2443]], "relaxed_in": "r²SCAN+rVV10", "starting_structure": "a measured one from the Crystallography Open Database"}, "ground_state": {"method": "r²SCAN+rVV10", "program": "dft", "energy_above_hull_meV_per_atom": 102, "magnetic_order": "none"}, "notes_on_the_results": {"notes": ["Where the asymmetry is near 1, Vzz's sign and axis say little."]}, "run_times": {"this_property": ["r²SCAN+rVV10 single point with electric field gradients (63 atoms, 72 k-points): 43 s on 16 vCPUs (Intel Xeon)."]}}